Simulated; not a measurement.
{"step": "Ru(chd)(CO)3* → Ru(CO)3* + chd*", "covered_by": "CO*, 12 in the cell, or 7.5 a nm²", "abbreviations": {"chd": "1,3-cyclohexadiene, C6H8"}, "face": "Ru(0001)", "about": "Part of a network of reactions for the thermal atomic layer deposition of Ru on itself. The slab was cut from the crystal at rev-vdW-DF2's lattice (a = 2.711, c = 4.276 Å), and is 6.4 Å thick, with its lowest 50% of atoms held. In rev-vdW-DF2's tests of this slab with Cl, CO and an adatom, a finer k-mesh than the energies' moved an energy of adsorption by up to 0.01 eV (0.5%), a wider cell (where the site was the same) by 0.01 eV (0.6%), and more held layers by 0.07 eV (3.3%), where the percentages are of those energies' mean size.", "method": "Plane-wave PAW DFT in our DFT code. rev-vdW-DF2 made the structures and vibrations, from starts that learned potentials proposed, and r²SCAN+rVV10, optB88-vdW and RPBE are single points on those structures. optB88-vdW is close kin to rev-vdW-DF2, so their agreement shows little. RPBE has no dispersion, so it binds large fragments too weakly, to the slab and to each other. A star marks what is adsorbed. Energies are electronic, with no zero-point energy unless they say so. PET-MAD ran with D3 dispersion. The slab is Ru100, with its lowest 50 atoms held, in a cell of 1.59 nm² by 27.5 Å, with a dipole correction. Its k-mesh is 2×2 shifted for structures and 3×3 shifted for energies, which are extrapolated from a Gaussian smearing of 0.2 eV. Each energy had a search for lower electronic states. rev-vdW-DF2's also tested for a magnet, and the other methods have spin only where it found one. In a bond or a structure the slab's atoms are marked (s) and the layer's (l), and z is from the slab's highest atom under the layer alone. Atoms count as bonded within 1.22 times the sum of their covalent radii plus 0.1 Å, and hollows of different stacking aren't told apart. Wavenumbers are with the slab held still, so by the reduced mass the stretch of a bond to one of its atoms is too low, by up to about half where that atom is much the lighter. The layer is held still too, so the stretch of a heavy atom's bond to one of its light atoms can be several times too low. The layer's copies are spectators, and whatever the equation names is added to them. Every structure has that same count, which stay whole on the slab but are arranged anew, and its energy is taken against the layer alone, as its own search arranged it, which needn't be the lowest way. What is added can squeeze the spectators into the rest of a small cell, which can cost more than on a wide face at this coverage. Only a metal atom that is added, bare or in a complex, may bond to spectators, and not if one of its ligands is their like. Any other bond to one counts as another species, and so as another step. Whether such a layer would form, or last at a process's temperature, isn't tested here. Each reactant and product is at its lowest found, in a cell of its own with the whole layer. But Ru(chd)(CO)3* was sought by landing the free molecule, so a lower form may lie behind a barrier. A path may pass through such a form, and the values still count from the given one.", "the_layer_alone_in_rev-vdW-DF2": {"copies_by_their_bonds": {"C to 1 Ru": 9, "C to 3 Ru": 3}}, "search": "The learned potential PET-MAD began 64 scans, tried tops in 64 further arrangements of the spectators, and refined the lowest. DFT tried 1 of its lowest paths, and a lower one may exist. Moves between sites, of the spectators too, are taken to be faster than the step.", "known_errors": ["Against 15 barriers of small molecules on Ru, Rh, Ir and NiAl, derived from measurements (three are those of functionals that match molecular beams, one of them RPBE), the mean absolute error was 0.41 eV (46% of the mean size) in rev-vdW-DF2, 0.50 (55%) in r²SCAN+rVV10, 0.35 (39%) in optB88-vdW and 0.16 (18%) in RPBE. On average rev-vdW-DF2 put the 7 from the gas 0.56 eV (77%) too low, the 5 splittings on the surface 0.29 eV (31%) too low and the 3 recombinations 0.28 eV (22%) too high. In rev-vdW-DF2, 29 differences between them of over 0.2 eV (0.87 on average) were 58% off, and 86% had the right sign. So rev-vdW-DF2 missed our pass mark (0.2 eV and 25%, with differences under 50% off and 85% right in sign). RPBE met it. Trends between faces are barely tested. No measured case had a halogen, a precursor or a large ligand, or was on Mo or a silicide.", "In all 26 whole reactions that were checked against tabulated enthalpies (of metal halides, carbonyls and RuO₄), all four methods put the way from the gaseous precursor to the film too far uphill, by a mean 1.6 to 1.9 eV a molecule (47% to 57% of the mean size). Their spread doesn't show this error, and how it's shared among the steps is unknown.", "That check is of clean faces. Among spectators only two values were checked, water's binding among O on Ru and CO's barrier to burning among O on Rh (with 0.44 of a layer, against the measured 0.5), and the mean absolute error was 0.18 eV (20% of the mean size) in rev-vdW-DF2, 0.33 (37%) in r²SCAN+rVV10, 0.18 (21%) in optB88-vdW and 0.27 (30%) in RPBE. These are too few for a pass.", "A lower arrangement may exist. A fragment that is no step's reactant has seldom had such a start.", "Of 161 random states and tops on covered faces, a search twice as long from another seed found one lower by over 0.1 eV for 29 (18%), by 1.12 eV at most, and only a higher one for 25. It found one for 1 of the 2 that had none.", "In 14 random cases with no spin in the narrower cells, VASP's r²SCAN+rVV10 gave the saddles' heights over their two ends within 0.008 eV of this program's on average (1.0% of their mean size), and 0.04 eV at worst."], "outcome": "On the lowest proposed path DFT couldn't converge this step's saddle, so the barrier is only an estimate, which may be too high or too low. The top is no stationary point: DFT relaxed it with its reacting coordinates held where PET-MAD's path was highest, and with springs on any other bond within the adsorbate that was about to part. Its distances from the slab were held too, as a first relaxation slid away from that point or was otherwise unsound. ", "entrance": "PET-MAD pressed the molecule through the layer onto the slab and lifted it off in several ways, and DFT relaxed only the highest point of the lowest one or two, with the height of its centre held and springs that keep its bonds from stretching far, which can raise it. A point whose layer then moved by over 0.8 Å is passed over, so the easiest way in may be lower. It lay 5.6 Å from the slab, and at -0.23 eV against the free molecule in rev-vdW-DF2. So no clear barrier over the gas was seen, but the potential may hide one further in. The layer moved by up to 0.3 Å in that relaxation, so a point further in may lie higher.", "in_rev-vdW-DF2": {"apart": {"Ru(chd)(CO)3*": "Ru to 3 Ru; C to 3 Ru (×3); O to 1 Ru (×3)"}, "at_the_top": {"bonds_to_the_slab_Å": {"Ru1–Ru(s)": [2.71, 2.91, 3.13], "C6–Ru(s)": [2.31], "H7–Ru(s)": [1.86], "C18–Ru(s)": [2.05, 2.05, 2.36], "O19–Ru(s)": [2.18], "C20–Ru(s)": [2.09, 2.34, 2.34], "O21–Ru(s)": [2.18]}, "own_bonds_Å": {"Ru1–C2": 2.2, "Ru1–C4": 2.36, "C2–C4": 1.42, "C4–C6": 1.43, "C6–H7": 1.18, "C6–C8": 1.51, "C8–C11": 1.54, "Ru1–C14": 2.3, "C2–C14": 1.42, "C11–C14": 1.5, "Ru1–C16": 1.86, "C16–O17": 1.15, "Ru1–C18": 2.22, "C18–O19": 1.27, "Ru1–C20": 2.02, "C20–O21": 1.25}, "bader_charge_e": -0.67, "bader_charges_e": {"Ru1": 0.62, "C2": -0.1, "C4": -0.11, "C6": -0.18, "C8": 0.04, "C11": 0.05, "C14": -0.07, "C16": 1.0, "O17": -1.07, "C18": 0.36, "O19": -1.03, "C20": 0.44, "O21": -1.06}, "work_function_eV": {"the_layer_alone": 6.45, "with_it": 5.54}, "wavenumbers_cm-1": "17i 75 76 95 103 119 128 132 160 167 195 209 235 245 303 311 327 346 365 388 418 425 467 492 506 520 538 541 553 766 788 806 843 872 892 907 973 989 1040 1076 1137 1179 1216 1233 1257 1264 1306 1329 1356 1393 1415 1422 1432 1453 2027 2046 2906 2936 2994 3015 3070 3087 3203", "to_the_nearest_spectators_Å": ["H5–O(l) 2.02", "H9–C(l) 2.56", "O21–C(l) 2.69"]}}, "notes": ["The clean face's top is no saddle.", "The two faces' tops are bound in unlike ways, so their difference includes a change of path.", "In RPBE the reactant lies above the free molecule at this structure, so barriers and rates from that state mean little there."], "run_times": ["a search for a fragment's layers with the learned potential PET-MAD (162 atoms): 6,387 s on 16 vCPUs (Intel Xeon).", "anneals by molecular dynamics, and relaxations with a learned potential, and not DFT (124 atoms): 108 s on one shared H100.", "relaxations with a learned potential, and not DFT (124 atoms): 2 s on one shared H100.", "rev-vdW-DF2 relaxation of a slab in our DFT code, 4 runs (124 atoms): 232 to 694 s each on 16 vCPUs (AMD EPYC).", "rev-vdW-DF2 single point on a slab in our DFT code, with a search for lower electronic states, 3 runs (124 atoms): 91 to 3,045 s each on 16 vCPUs (AMD EPYC, Intel Xeon).", "a search for a fragment's poses with the learned potential PET-MAD (121 atoms): 662 s on 16 vCPUs (AMD EPYC).", "a search for a step's saddles with the learned potential PET-MAD, 2 runs (121 to 145 atoms): 5,382 to 6,866 s each on 16 vCPUs (AMD EPYC).", "a search for a fragment's poses among spectators with the learned potential PET-MAD (145 atoms): 2,286 s on 16 vCPUs (Intel Xeon).", "rev-vdW-DF2 search for a saddle and its ends in our DFT code, with the learned potential PET-MAD choosing the steps (145 atoms): 9,483 s on 16 vCPUs (Intel Xeon).", "r²SCAN+rVV10 single point on a slab in our DFT code, with a search for lower electronic states, 2 runs (124 to 145 atoms): 490 to 1,275 s each on 16 vCPUs (AMD EPYC, Intel Xeon).", "optB88-vdW single point on a slab in our DFT code, with a search for lower electronic states, 2 runs (124 to 145 atoms): 215 to 220 s each on 16 vCPUs (Intel Xeon).", "RPBE single point on a slab in our DFT code, with a search for lower electronic states, 2 runs (124 to 145 atoms): 228 to 267 s each on 16 vCPUs (Intel Xeon).", "rev-vdW-DF2 relaxation of a held top in our DFT code, with the learned potential PET-MAD choosing the steps (145 atoms): 291 s on 16 vCPUs (AMD EPYC).", "a run of our DFT code that needed more memory (145 atoms): 892 s on 16 vCPUs (Intel Xeon).", "rev-vdW-DF2 single point on a slab in our DFT code, with a search for lower electronic states (145 atoms): 727 s on 32 vCPUs (Intel Xeon).", "rev-vdW-DF2 force constants of an adsorbate by finite differences in our DFT code, 4 runs (145 atoms): 1,168 to 9,587 s each on 16 vCPUs (AMD EPYC, Intel Xeon)."]}